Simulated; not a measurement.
{"formula": "Y4Mg3Bi", "space_group": "R-3m", "property": "plasma frequency and Fermi velocity", "method": {"name": "r²SCAN", "program": "The DFT code and BoltzTraP2 26.3.1", "known_error": "In our tests on 28 metals, its plasma frequencies missed the measured ones by 13% in the median and were mostly too high, most of all in the magnets Fe and FeSn, at 1.7 and 2.6 times the measured."}, "notes": ["BoltzTraP2 interpolated the bands from 4925 irreducible k-points. The sums over the Fermi surface are at 300 K, without spin–orbit coupling. The plasma frequency is Drude's, unscreened. All electrons are taken to have one mean free path λ, which isn't calculated. Correlations that make electrons heavier are left out."], "values": {"plasma_frequency_eV": 3.16, "rms_fermi_velocity_1e5_m_per_s": 3.9, "resistivity_times_mean_free_path_1e-16_ohm_m2": 20.9, "lowest_plasma_frequency_eV": 2.89, "highest_plasma_frequency_eV": 3.28, "resistivity_times_mean_free_path_along_best_axis_1e-16_ohm_m2": 19.4, "resistivity_times_mean_free_path_along_worst_axis_1e-16_ohm_m2": 24.7}, "structure": {"cell": {"a": 5.378, "c": 26.33}, "sites": [["Y", "6c", 0, 0, 0.1245], ["Y", "6c", 0, 0, 0.3751], ["Mg", "3a", 0, 0, 0], ["Mg", "6c", 0, 0, 0.2557], ["Bi", "3b", 0, 0, 0.5]], "relaxed_in": "r²SCAN", "starting_structure": "a calculated one from the Alexandria database"}, "ground_state": {"method": "r²SCAN", "program": "dft", "energy_above_hull_meV_per_atom": 80, "magnetic_order": "none"}, "notes_on_the_results": {"notes": ["The plasma frequency is 3.28 eV in the ab plane and 2.89 along c, with a root mean square of 3.16. On their own k-mesh, these sums have 0.69 states per eV and atom at the Fermi level.", "The resistivity times λ is 19.4 × 10⁻¹⁶ Ω m² in the ab plane and 24.7 along c, with a harmonic mean of 20.9."]}, "run_times": {"this_property": ["r²SCAN single point with band energies (8 atoms, 242 k-points, bands at 48 k-points): 11 s on 4 vCPUs (AMD EPYC).", "r²SCAN single point with band energies, 11 runs (8 atoms, 242 k-points): from 9 s (bands at 290 k-points) to 47 s (bands at 2,463 k-points) on 16 vCPUs (AMD EPYC), summing to 3.9 min.", "BoltzTraP2, band interpolation and Boltzmann transport, 5 runs (8 atoms, 7 bands): from 4 s (48 irreducible k-points) to 28 s (1,794 irreducible k-points) on 4 vCPUs (AMD EPYC), summing to 49 s.", "BoltzTraP2, band interpolation and Boltzmann transport (8 atoms, 7 bands, 4,925 irreducible k-points): 2.1 min on 32 vCPUs (AMD EPYC).", "Together these used 2.2 vCPU-hours."]}}